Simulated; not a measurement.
{"material": "amorphous SiO₂/largely crystalline HfO₂ with an oxide layer of 50% In and 50% Th", "family": "dipole layers between amorphous silica and largely crystalline hafnia", "design": {"dopant": "Th", "codopant": "In", "share": 50}, "added_cations_1e14_per_cm2": {"In": 3.63, "Th": 3.63}, "method": "Learned potentials made this structure. NEP89 quenched the two films, and PET-MAD relaxed them, and then, with every mass set to 25 u, melted the middle of the stack at 5000 K, held it at 3200 K for 4.5 ps, cooled it to 1400 K in 9 ps and then to 100 K, and relaxed it. r²SCAN at 500 eV (PAW, Γ point, dipole correction) then relaxed it for up to 12 steps, towards 0.12 eV/Å. Atoms tagged 0 stayed where the potentials put them, and those tagged 2 moved as one body. The undoped stacks' and crystalline oxides' values were calculated beforehand in the DFT code, with the same PAW files. A threshold shift is the vacuum step of a blank, which is the same stack with a layer of HfO₂, less this stack's.", "check_against_measurements": "This method missed its check: for six elements, differences between mean shifts were 0.32 V off, where 0.25 was allowed and predicting no change gives 0.44. That supports a large change's direction, and not its size. The other quantities are unchecked. No measured shift was compared for In. No measured shift was compared for Th.", "limits": "There is no silicon channel, gate metal or fixed charge, and the layer was put at the interface by hand. The potentials have no explicit long-range electrostatics. PET-MAD's energies favour large dipoles more than r²SCAN's do, so it probably exaggerates differences between layers. The slab's free faces can set its gap. The melt's height is fixed by an assumed volume for each oxide, which the added thickness mostly repeats.", "note": "This is one small glass. Its step scatters from glass to glass by 0.6 to 1.2 V, depending on the layer, so only the mean of many is a prediction. A state's shares are as the DFT code divides it among the atoms, and another division would give other shares.", "zero_of_the_shifts": "The blank only adds HfO₂ to HfO₂, which should shift nothing, yet its vacuum step lies 0.26 ± 0.05 V from that of the stack with no layer, for an unknown cause. So the zero of these shifts is unsure by about that much, and those from the blank were mostly more negative than the measured ones. This layer's mean shift is negative from the blank and positive from the stack with no layer, so the calculation doesn't show which way it moves a threshold.", "threshold_shift_of_all_cells_V": {"mean": -0.2, "standard_error": 0.065, "cells": 126, "mean_from_the_stack_with_no_layer": 0.063}, "r2SCAN": {"vacuum_step_hafnia_less_silica_eV": -1.552, "slab_gap_eV": 2.995, "highest_filled_state_shares": {"O": 0.96, "Si": 0.0, "Hf": 0.02, "In": 0.02, "Th": 0.01}, "lowest_empty_state_shares": {"O": 0.33, "Si": 0.0, "Hf": 0.29, "In": 0.0, "Th": 0.38}, "threshold_shift_V": -0.225, "largest_force_left_eV_per_angstrom": 0.087, "dopants": {"In": {"effective_coordination_number": 4.66, "oxygen_bond_angstrom": 2.119, "share_of_its_oxygens_on_Si": 0.27, "share_of_its_oxygens_on_Hf": 0.6}, "Th": {"effective_coordination_number": 5.13, "oxygen_bond_angstrom": 2.326, "share_of_its_oxygens_on_Si": 0.23, "share_of_its_oxygens_on_Hf": 0.64}}, "Si_O_Si_bridges": 44, "oxygens_on_one_Si": 8, "O_O_bonds": 0}, "structure_from_the_learned_potentials": {"cell_angstrom": [10.5, 10.5, 30.0], "elements": "O O Si O Si Si Si O O O O Si O O O O O O O Si O Si O Si O Si Si O O Si O Si O O O O O Si O O Si O Si Si O O Si O O O O Si Si O O O Si O Si O O O O O O O O Si O Si Si O O O O O Hf O O Hf Hf Hf O O Hf O O O O O Hf O O Hf Hf Hf Hf O O O O O Hf O Hf O O O Hf O O O O O O O Hf Hf Hf Hf Hf O Hf Hf O O O O O O Hf O O Hf O O O Hf O O Hf O O O In O O Th O Th O O O Th O O O O O O In O In O In Th", "tags": "1010111001001001011010101001001001000011101110100000010011100111011000101121211111112112222112121211112112212112222211111121211111112111122111111111111111111111111111", "positions_angstrom": [[3.705, 1.101, 9.968], [4.858, 1.587, 7.684], [3.669, 7.324, 10.114], [4.294, 5.002, 6.762], [0.079, 0.406, 10.843], [5.502, 3.658, 11.921], [9.899, 8.159, 11.723], [9.667, 4.363, 6.167], [8.791, 8.791, 8.31], [6.281, 4.517, 13.114], [9.619, 6.216, 7.83], [8.195, 3.984, 6.788], [2.52, 6.278, 10.555], [8.882, 0.385, 5.215], [7.023, 5.058, 6.431], [6.534, 3.556, 10.595], [2.601, 3.229, 5.951], [2.778, 0.12, 12.332], [0.019, 9.679, 11.896], [2.325, 1.642, 6.052], [2.568, 6.046, 13.173], [7.65, 1.052, 6.061], [1.426, 0.081, 10.018], [9.894, 7.629, 8.566], [5.565, 0.271, 14.241], [5.708, 5.776, 7.019], [1.197, 8.036, 6.291], [9.362, 3.6, 10.476], [0.794, 8.129, 7.888], [0.125, 5.529, 6.736], [3.391, 8.844, 10.676], [8.999, 10.402, 8.316], [2.305, 1.253, 7.655], [0.235, 7.294, 12.778], [0.942, 1.291, 5.309], [7.701, 0.554, 7.613], [5.988, 5.991, 8.607], [3.509, 1.893, 8.561], [6.393, 10.239, 11.781], [6.79, 8.185, 10.217], [2.627, 5.19, 11.802], [0.524, 9.231, 5.438], [6.859, 8.703, 11.781], [2.883, 10.412, 10.73], [0.298, 1.793, 11.725], [8.339, 3.732, 8.384], [10.365, 3.407, 11.7], [3.242, 3.494, 8.571], [4.696, 9.592, 7.127], [5.389, 7.23, 6.358], [7.774, 2.646, 6.008], [4.857, 0.524, 6.426], [4.173, 8.086, 7.035], [7.741, 5.73, 10.346], [3.883, 7.493, 8.529], [3.593, 0.827, 5.442], [7.938, 4.137, 9.938], [3.457, 2.036, 15.003], [6.419, 6.626, 9.995], [1.544, 5.079, 7.396], [6.196, 0.616, 5.528], [6.905, 10.404, 17.004], [5.281, 2.118, 12.381], [10.068, 7.595, 10.19], [0.556, 6.672, 5.67], [9.312, 0.439, 9.831], [1.259, 4.258, 11.616], [10.387, 0.167, 5.795], [2.803, 8.039, 6.174], [2.924, 4.26, 7.166], [6.245, 0.898, 12.926], [10.269, 0.291, 7.406], [5.122, 2.717, 21.329], [8.668, 1.313, 21.908], [6.145, 4.498, 22.961], [2.949, 4.433, 20.023], [1.87, 6.245, 23.938], [4.956, 6.218, 21.394], [0.865, 4.802, 16.879], [4.152, 6.081, 19.378], [8.065, 6.423, 18.686], [5.886, 4.339, 17.162], [6.017, 7.804, 12.83], [8.446, 8.085, 22.064], [9.555, 0.996, 23.716], [3.933, 3.24, 17.34], [0.554, 1.988, 16.796], [6.143, 0.998, 22.968], [8.341, 2.746, 24.062], [3.2, 7.996, 23.899], [7.033, 6.251, 22.343], [5.567, 1.406, 18.636], [7.527, 8.372, 18.528], [1.87, 9.742, 23.941], [4.127, 8.084, 22.052], [7.034, 2.747, 22.343], [0.699, 10.485, 16.719], [8.339, 6.24, 24.058], [0.806, 10.391, 20.143], [1.277, 8.772, 17.943], [8.393, 6.139, 14.271], [7.659, 10.292, 20.377], [9.557, 4.497, 23.703], [4.671, 9.126, 18.055], [6.538, 6.463, 14.182], [3.196, 0.994, 23.889], [0.119, 2.738, 22.999], [1.633, 10.352, 14.845], [7.034, 9.748, 22.346], [8.807, 4.291, 21.869], [5.34, 4.276, 19.185], [8.339, 9.742, 24.068], [0.118, 6.244, 23.002], [0.117, 9.742, 23.011], [6.143, 7.998, 22.97], [0.83, 4.491, 24.775], [4.014, 4.451, 22.11], [4.09, 0.939, 22.08], [6.324, 10.004, 18.883], [4.154, 2.643, 19.275], [8.28, 8.938, 16.643], [9.45, 0.049, 18.062], [9.556, 7.996, 23.711], [0.924, 6.835, 17.41], [3.198, 4.498, 23.887], [9.772, 9.586, 15.624], [9.4, 7.182, 17.201], [2.456, 5.964, 22.043], [3.368, 7.921, 20.123], [7.832, 4.586, 17.824], [4.82, 7.581, 16.684], [2.813, 9.735, 22.129], [0.83, 0.996, 24.785], [9.582, 0.695, 19.916], [5.208, 9.735, 21.275], [10.326, 5.847, 19.27], [2.653, 2.802, 22.097], [1.869, 2.743, 23.936], [0.829, 7.991, 24.783], [10.035, 2.74, 19.512], [2.52, 9.773, 19.286], [3.146, 6.55, 17.694], [3.357, 0.989, 20.186], [2.658, 0.44, 17.632], [7.738, 3.226, 14.26], [8.388, 8.397, 12.188], [7.698, 1.518, 13.213], [2.188, 8.384, 13.791], [6.337, 2.845, 15.926], [4.864, 0.914, 16.199], [5.346, 5.672, 15.718], [4.979, 6.594, 10.764], [7.546, 6.097, 20.494], [0.031, 5.347, 14.362], [6.694, 7.898, 15.75], [5.818, 6.434, 18.197], [1.171, 7.172, 15.478], [9.171, 3.852, 15.532], [3.979, 4.237, 11.683], [1.355, 3.42, 14.237], [9.671, 3.443, 17.449], [3.836, 8.385, 15.197], [2.017, 1.559, 13.6], [9.488, 3.871, 12.946], [2.159, 3.228, 16.188], [0.486, 4.465, 20.714]]}, "structure_after_r2SCAN": {"cell_angstrom": [10.5, 10.5, 30.0], "elements": "O O Si O Si Si Si O O O O Si O O O O O O O Si O Si O Si O Si Si O O Si O Si O O O O O Si O O Si O Si Si O O Si O O O O Si Si O O O Si O Si O O O O O O O O Si O Si Si O O O O O Hf O O Hf Hf Hf O O Hf O O O O O Hf O O Hf Hf Hf Hf O O O O O Hf O Hf O O O Hf O O O O O O O Hf Hf Hf Hf Hf O Hf Hf O O O O O O Hf O O Hf O O O Hf O O Hf O O O In O O Th O Th O O O Th O O O O O O In O In O In Th", "tags": "1010111001001001011010101001001001000011101110100000010011100111011000101121211111112112222112121211112112212112222211111121211111112111122111111111111111111111111111", "positions_angstrom": [[3.686, 1.068, 9.954], [4.858, 1.587, 7.684], [3.718, 7.273, 10.106], [4.294, 5.002, 6.762], [0.109, 0.331, 10.822], [5.623, 3.554, 11.931], [10.002, 8.074, 11.754], [9.667, 4.363, 6.167], [8.791, 8.791, 8.31], [6.376, 4.462, 13.09], [9.619, 6.216, 7.83], [8.195, 3.984, 6.788], [2.602, 6.183, 10.514], [8.882, 0.385, 5.215], [7.023, 5.058, 6.431], [6.64, 3.444, 10.606], [2.601, 3.229, 5.951], [2.868, 0.038, 12.312], [-0.026, 9.641, 11.902], [2.325, 1.642, 6.052], [2.71, 5.912, 13.124], [7.65, 1.052, 6.061], [1.447, -0.086, 10.011], [9.894, 7.629, 8.566], [5.878, 0.204, 14.281], [5.708, 5.776, 7.019], [1.197, 8.036, 6.291], [9.462, 3.596, 10.448], [0.794, 8.129, 7.888], [0.125, 5.529, 6.736], [3.444, 8.777, 10.7], [8.999, 10.402, 8.316], [2.305, 1.253, 7.655], [0.424, 7.255, 12.786], [0.942, 1.291, 5.309], [7.701, 0.554, 7.613], [5.988, 5.991, 8.607], [3.509, 1.893, 8.561], [6.66, 10.171, 11.836], [6.888, 8.126, 10.262], [2.768, 5.077, 11.738], [0.524, 9.231, 5.438], [6.989, 8.599, 11.838], [2.913, 10.34, 10.708], [0.402, 1.726, 11.616], [8.339, 3.732, 8.384], [10.514, 3.32, 11.618], [3.242, 3.494, 8.571], [4.696, 9.592, 7.127], [5.389, 7.23, 6.358], [7.774, 2.646, 6.008], [4.857, 0.524, 6.426], [4.173, 8.086, 7.035], [7.765, 5.665, 10.355], [3.883, 7.493, 8.529], [3.593, 0.827, 5.442], [8.008, 4.083, 9.952], [3.87, 2.03, 15.055], [6.469, 6.586, 10.002], [1.544, 5.079, 7.396], [6.196, 0.616, 5.528], [7.315, 10.326, 17.061], [5.408, 2.01, 12.402], [10.102, 7.562, 10.192], [0.556, 6.672, 5.67], [9.335, 0.42, 9.821], [1.423, 4.14, 11.534], [10.387, 0.167, 5.795], [2.803, 8.039, 6.174], [2.924, 4.26, 7.166], [6.482, 0.867, 12.943], [10.269, 0.291, 7.406], [5.681, 2.648, 21.373], [9.214, 1.236, 21.95], [6.701, 4.431, 23.006], [3.431, 4.389, 20.135], [2.427, 6.178, 23.983], [5.572, 6.138, 21.379], [1.265, 4.705, 16.902], [4.609, 6.013, 19.429], [8.48, 6.346, 18.682], [6.295, 4.283, 17.201], [6.096, 7.723, 12.865], [9.02, 8.025, 22.109], [10.112, 0.929, 23.76], [4.357, 3.16, 17.422], [1.037, 1.887, 16.878], [6.7, 0.931, 23.013], [8.898, 2.679, 24.107], [3.756, 7.929, 23.944], [7.589, 6.184, 22.388], [6.046, 1.352, 18.686], [7.934, 8.299, 18.548], [2.427, 9.675, 23.986], [4.633, 7.954, 22.102], [7.59, 2.68, 22.388], [1.136, 10.386, 16.749], [8.896, 6.173, 24.103], [1.316, 10.313, 20.122], [1.76, 8.676, 17.941], [8.536, 5.735, 14.317], [8.174, 10.201, 20.407], [10.114, 4.429, 23.748], [5.086, 9.076, 18.088], [6.753, 6.364, 14.177], [3.752, 0.927, 23.934], [0.675, 2.671, 23.044], [2.08, 10.255, 14.901], [7.59, 9.681, 22.391], [9.32, 4.199, 21.918], [5.818, 4.203, 19.224], [8.895, 9.675, 24.113], [0.674, 6.177, 23.047], [0.674, 9.675, 23.056], [6.699, 7.931, 23.014], [1.387, 4.424, 24.82], [4.592, 4.4, 22.166], [4.641, 0.842, 22.12], [6.764, 9.922, 18.961], [4.638, 2.576, 19.351], [8.658, 8.86, 16.636], [9.902, -0.049, 18.088], [10.112, 7.929, 23.756], [1.329, 6.749, 17.414], [3.754, 4.431, 23.932], [10.175, 9.509, 15.649], [9.801, 7.114, 17.223], [3.212, 6.094, 22.174], [3.888, 7.853, 20.153], [8.266, 4.502, 17.818], [5.192, 7.511, 16.712], [3.363, 9.652, 22.192], [1.386, 0.929, 24.83], [10.07, 0.565, 19.925], [5.76, 9.653, 21.297], [10.804, 5.747, 19.254], [3.24, 2.725, 22.162], [2.426, 2.676, 23.981], [1.385, 7.924, 24.828], [10.446, 2.634, 19.509], [3.052, 9.685, 19.255], [3.571, 6.462, 17.75], [3.869, 0.888, 20.232], [3.138, 0.361, 17.636], [8.011, 3.306, 14.236], [8.482, 8.133, 12.288], [7.888, 1.598, 13.162], [2.458, 8.261, 13.81], [6.728, 2.807, 15.954], [5.296, 0.882, 16.267], [5.68, 5.598, 15.761], [5.03, 6.574, 10.772], [8.14, 6.038, 20.536], [0.348, 5.192, 14.341], [7.066, 7.822, 15.734], [6.263, 6.356, 18.214], [1.485, 7.031, 15.46], [9.612, 3.596, 15.489], [4.108, 4.122, 11.621], [1.706, 3.324, 14.241], [10.066, 3.308, 17.415], [4.148, 8.143, 15.208], [2.45, 1.491, 13.67], [9.743, 3.804, 12.919], [2.576, 3.185, 16.214], [0.884, 4.31, 20.657]]}, "run_times": ["melt and quench of 2 cells with the learned potential PET-MAD, 64 runs (166 atoms): 2,127 to 7,478 s each on 4 vCPUs (AMD EPYC, Intel Xeon).", "r²SCAN relaxation, 128 runs (166 atoms): 109 to 1,569 s each on 16 vCPUs (AMD EPYC, Intel Xeon).", "HSE06 single point, 4 runs (166 atoms): 486 to 1,029 s each on 16 vCPUs (AMD EPYC, Intel Xeon)."]}